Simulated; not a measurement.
{"formula": "K3LuIr2O9", "space_group": "P6_3/mmc", "property": "relaxed structure and formation energy", "method": {"name": "r²SCAN", "program": "dft", "known_error": "On oxides and halides in our tests, it missed measured formation enthalpies by 0.07 eV per atom and volumes by 1% on average. Its competing phases and elements may have used any of our builds. Put on one zero, their energies agreed within 0.13 meV per atom in nine of ten, but about one magnetic run in fifty ended in another state."}, "notes": ["A learned potential took the relaxation's first steps, and DFT finished it. No distortion of lower symmetry was looked for, except any that an order of spins or orbitals brings, so the crystal may be unstable against one.", "The values with spin–orbit coupling rest on a further run, with no atom moved and the spins started along c. All the others leave it out.", "The hull is built from a list of measured and predicted phases of these elements, in the same method. Most of those were relaxed by a learned potential and then loosely by DFT, which in a few left the potential's cell as it was.", "In our tests the cohesive energies of 22 transition metals missed by 0.4 eV per atom on average, and a compound carries its elements' errors in proportion.", "A label such as K1 counts that element's sites, in the structure's order.", "The formation energy is relative to bcc K, hcp Lu (ferromagnetic in r²SCAN, unlike the real metal; the moments lower that metal by about 25 meV per Lu atom), fcc Ir and O₂ molecules.", "Our list of phases has no other structure of this formula, so none was compared.", "With spin–orbit coupling a gap in r²SCAN is usually too narrow, so it needn't be nearer the real one than the gap without.", "The magnetic orders were compared without spin–orbit coupling, which is strong on Ir, and can change which is lowest.", "r²SCAN can choose the wrong magnetic order, or give one to a crystal that really has none."], "caution": "Some of these results are doubtful; see the notes after them.", "structure": {"cell": {"a": 5.869, "c": 14.357}, "sites": [["K", "2b", 0, 0, 0.25], ["K", "4f", "1/3", "2/3", 0.104], ["Lu", "2a", 0, 0, 0], ["Ir", "4f", "1/3", "2/3", 0.6531], ["O", "6h", 0.5265, 0.053, 0.25], ["O", "12k", 0.1765, 0.353, 0.5848]], "relaxed_in": "r²SCAN", "before_relaxation": {"source": "a guess, made by putting other elements into another crystal's structure, and relaxing or resizing it with learned potentials", "space_group": "P6_3/mmc", "cell": {"a": 5.809, "c": 14.282}, "sites": [["K", "2b", 0, 0, 0.25], ["K", "4f", "1/3", "2/3", 0.0987], ["Lu", "2a", 0, 0, 0], ["Ir", "4f", "1/3", "2/3", 0.6571], ["O", "6h", 0.5206, 0.0412, 0.25], ["O", "12k", 0.1767, 0.3534, 0.5851]]}}, "values": {"formation_energy_eV_per_atom": -1.704, "energy_above_hull_meV_per_atom": 0, "cohesive_energy_eV_per_atom": 4.82, "band_gap_eV": 0.79, "gap_is_direct": true, "least_direct_gap_eV": 0.79, "density_g_per_cm3": 6.36, "volume_Å3_per_atom": 14.28, "magnetic_order": "antiferromagnetic", "kind_of_order_is_decided_in_this_method": false, "net_moment_μB_per_formula_unit": 0.0, "formation_energy_with_spin_orbit_eV_per_atom": -1.714, "band_gap_with_spin_orbit_eV": 0.53, "dimensions_of_bonding": 3, "is_polar": false, "nearest_neighbours_Å": {"Ir–O": 1.87, "Lu–O": 2.17, "K–O": 2.87}, "neighbours": {"K1": "12 O (6 at 2.95 and 6 at 2.97 Å) [KO₁₂ anticuboctahedron]", "K2": "12 O (3 at 2.87, 6 at 2.95 and 3 at 3.15 Å) [KO₁₂ cuboctahedron]", "Lu": "6 O at 2.17 Å [LuO₆ octahedron]", "Ir": "6 O (3 at 1.87 and 3 at 1.99 Å) [IrO₆ octahedron, angles 77 to 95°]", "O1": "2 Ir at 1.99 Å (89° apart) and 4 K (2 at 2.87 and 2 at 2.95 Å)", "O2": "1 Ir at 1.87 Å, 1 Lu at 2.17 Å and 4 K (2 at 2.95, 1 at 2.97 and 1 at 3.15 Å)"}, "shortest_distances_of_other_pairs_Å": {"Ir–Ir": 2.78, "K–Ir": 3.46, "K–Lu": 3.59, "K–K": 3.98}, "lowest_mixture_of_other_formulas": [{"formula": "K2LuIrO6", "space_group": "Fm-3m", "share_of_atoms": 0.667, "formation_energy_eV_per_atom": -1.891, "structure_is_by_analogy": true}, {"formula": "KIrO3", "space_group": "Pn-3", "share_of_atoms": 0.333, "formation_energy_eV_per_atom": -1.227, "structure_is_from": "the Materials Project"}], "energy_above_that_mixture_meV_per_atom": -35}, "notes_on_the_results": {"notes": ["Through its 6 O, Lu shares corners with 6 Ir. Through its 6 O, Ir shares a face with 1 Ir, and corners with 3 Lu. That count leaves out K.", "The relaxed crystal is itself among the listed phases, one built by analogy with a form of Ba₃LuIr₂O₉.", "The magnetic order is undecided, since the states that were compared may fill their orbitals differently.", "The band gap is direct, at M.", "Its band edges weren't searched for again with spin–orbit coupling, so its gap with that may be too wide.", "Without a U, the gap in r²SCAN of a compound with moments on an open d shell can be several times too narrow."]}, "run_times": {"relaxation_and_ground_state": ["The learned potential PET-MAD, first guess at the structure, which DFT may not use (30 atoms): 17 s on 4 vCPUs (AMD EPYC).", "r²SCAN single point, 5 runs (30 atoms): from 21 s (50 k-points, light settings) to 52 s (50 k-points, spin-polarised, light settings) on 4 vCPUs (Intel Xeon), summing to 3.5 min.", "r²SCAN single point, 14 runs (spin-polarised): from 18 s to 63 s (both of those: 30 atoms, 50 k-points, light settings) on 16 vCPUs (Intel Xeon), summing to 8.3 min.", "r²SCAN relaxation, 5 runs (30 atoms, spin-polarised): from 29 s (50 k-points, 6 steps) to 4.1 min (96 k-points, 6 steps) on 16 vCPUs (Intel Xeon), summing to 7.6 min.", "r²SCAN single point with band energies, 3 runs (30 atoms, spin-polarised): from 35 s (30 k-points, bands at 10 k-points) to 2.2 min (147 k-points, bands at 77 k-points) on 16 vCPUs (Intel Xeon), summing to 3.7 min.", "r²SCAN+SOC single point with band energies (30 atoms, 30 k-points, bands at 10 k-points): 62 s on 16 vCPUs (Intel Xeon).", "Together these used 5.8 vCPU-hours."]}}